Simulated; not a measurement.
{"formula": "Gd3NbO7", "space_group": "Cmcm", "property": "magnetic ground state among collinear orders", "method": {"name": "r²SCAN", "program": "dft", "known_error": "On compounds whose moments are Gd's in our tests, it told rightly whether a magnet has a net moment or is an antiferromagnet in 74 of 88, and gave a net moment to 14 of the 68 antiferromagnets."}, "notes": ["The moments are spins alone, and a site's is that within a sphere whose radius is about 0.4 of its atom's shortest bond.", "A label such as Gd1 counts that element's sites, in the structure's order.", "In a wide-gap oxide of Ti, V, Nb, Ta, Mo or W, the gap in r²SCAN is typically 0 to 15% below the measured edge of absorption, by our tests."], "caution": "Some of these results are doubtful; see the notes after them.", "structure": {"cell": {"a": 7.479, "b": 10.617, "c": 7.563}, "sites": [["Gd", "4a", 0, 0, 0], ["Gd", "8g", 0.2325, 0.2678, 0.25], ["Nb", "4b", 0, 0.5, 0], ["O", "4c", 0, 0.1365, 0.25], ["O", "4c", 0, 0.4361, 0.25], ["O", "4c", 0, 0.871, 0.25], ["O", "16h", 0.1952, 0.3765, 0.5315]], "relaxed_in": "r²SCAN", "starting_structure": "a calculated one from the Materials Project"}, "values": {"magnetic_order": "antiferromagnetic", "kind_of_order_is_decided_in_this_method": false, "net_moment_μB_per_formula_unit": 0.0, "site_moments_μB": {"Gd1": [6.87, -6.87], "Gd2": [6.83, -6.83]}, "list_of_orders": [{"order": "the ground state's order (spins opposed in all of the Gd2–Gd2 pairs at 3.48 Å, half of the Gd1–Gd2 pairs at 3.70 Å, all of the Gd1–Gd1 pairs at 3.78 Å, all of the Gd2–Gd2 pairs at 5.32 Å and none at 5.33 Å)", "energy_meV_per_magnetic_atom": -2.7}, {"order": "spins opposed in all of the Gd2–Gd2 pairs at 3.48 Å, half of the Gd1–Gd2 pairs at 3.70 Å, all of the Gd1–Gd1 pairs at 3.78 Å, none of the Gd2–Gd2 pairs at 5.32 Å and none at 5.33 Å", "energy_meV_per_magnetic_atom": -2.6}, {"order": "spins opposed in none of the Gd2–Gd2 pairs at 3.48 Å, all of the Gd1–Gd2 pairs at 3.70 Å, none of the Gd1–Gd1 pairs at 3.78 Å, none of the Gd2–Gd2 pairs at 5.32 Å and none at 5.33 Å", "energy_meV_per_magnetic_atom": -2.4}, {"order": "parallel spins", "energy_meV_per_magnetic_atom": 0}]}, "ground_state": {"method": "r²SCAN", "program": "dft", "energy_above_hull_meV_per_atom": 0}, "notes_on_the_results": {"notes": ["By their coarse meshes of k-points, the list's energies can be several meV off.", "The magnetic order is undecided, since the lowest states are too close to rank with confidence. One of them has a net moment of 7.0 μB per formula unit, and the values are for another. Spins are opposed in all of the Gd2–Gd2 pairs at 3.48 Å and in half of the Gd1–Gd2 pairs at 3.70 Å. The spins form (111) layers 1.1 to 1.3 Å apart, two up and two down.", "This is the lowest state found from 17 collinear starts. The list's distances and energies, per Gd, are from rougher runs with fewer k-points, on the structure relaxed from parallel spins. With the full k-points, and relaxed only where that promised a gain, this state lies 2.7 meV per Gd below parallel spins. The gap depends on the order: in r²SCAN and on the same k-points, another state, with a net moment of 7.0 μB per formula unit, has a gap that is 0.19 eV narrower. The list leaves out further states, from −2.3 up."]}}